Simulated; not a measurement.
{"formula": "Ba2NiO4", "space_group": "I4/mmm", "property": "band gap", "method": {"name": "HSE06, without phonons or spin–orbit coupling", "program": "dft", "known_error": "In our tests HSE06 and r²SCAN disagreed on which magnets are half-metals, as on Co₂MnSi and Co₂FeSi, and we have no test of one spin's gap against measurement."}, "notes": ["HSE06 exaggerates a metal's splitting of the spins, and can make a half-metal of one that really has no such gap, or no moments.", "The calculation keeps the crystal's symmetry, so it could miss a gap that needs orbitals or charges to order, or atoms to pair.", "The remaining notes are on the crystal's structure and ground state.", "r²SCAN+U can choose the wrong magnetic order, or give one to a crystal that really has none."], "caution": "The crystal's structure or ground state is in some doubt; see the notes after the results.", "values": {"band_gap_eV": 0.0, "gap_of_one_spin_eV": 2.85, "sizes_of_the_largest_moments_within_atomic_spheres_μB": {"Ni": 0.98, "O": 0.29}}, "structure": {"cell": {"a": 3.988, "c": 13.015}, "sites": [["Ba", "4e", 0, 0, 0.3586], ["Ni", "2a", 0, 0, 0], ["O", "4c", 0, 0.5, 0], ["O", "4e", 0, 0, 0.1478]], "relaxed_in": "r²SCAN+U (U = 2.4 eV on Ni)", "starting_structure": "a calculated one from the Alexandria database"}, "ground_state": {"method": "r²SCAN+U", "program": "dft", "energy_above_hull_meV_per_atom": 64, "band_gap_eV": 0.0, "magnetic_order": "ferrimagnetic"}, "notes_on_the_results": {"notes": ["It is a half-metal in HSE06: the spin of the negative moments has a gap of 2.85 eV, with the Fermi level about 0.5 eV above the gap's lower edge.", "In r²SCAN+U it is a half-metal too.", "The remaining notes are on the crystal's structure and ground state.", "The crystal comes out as a metal with its U, which suits insulators: a U favours moments, and an order of charges or orbitals that would open a gap can be missed."]}, "run_times": {"this_property": ["HSE06 single point with band energies, 2 runs (7 atoms, 147 k-points, bands at 14 k-points, spin-polarised): 3.6 to 4.7 min each on 16 vCPUs (AMD EPYC).", "PBEsol+U single point, 2 runs (7 atoms, 32 k-points, spin-polarised): 4 s each on 4 vCPUs (AMD EPYC).", "PBEsol+U search for the lowest filling of the orbitals (7 atoms, 32 k-points, spin-polarised, light settings): 4 s on 4 vCPUs (AMD EPYC).", "Together these used 2.2 vCPU-hours."]}}